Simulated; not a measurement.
{"formula": "SrPt2O4", "space_group": "P-1", "property": "magnetic moments under pressure", "method": {"name": "r²SCAN, from cells of slightly less and more volume with the shape and atoms relaxed, at 0 K", "program": "dft", "known_error": "In our tests of r²SCAN on three strongly magnetic metals, the net moment's fall with pressure was within 12% of the measured one in two of them, but three times too small in YFe₂, and in 29 crystals whose d ln m/d ln V was 1 or more, another meta-GGA found no magnetic order in half, and typically differed by a factor of two in the rest."}, "notes": ["The values leave out spin–orbit coupling.", "The remaining notes are on the crystal's structure and ground state.", "Without a U, r²SCAN can turn an insulating oxide or halide with moments into a metal.", "r²SCAN can give a metal moments that are too large, or that the real one lacks, and can choose the wrong order."], "caution": "The crystal's structure or ground state is in some doubt; see the notes after the results.", "values": {"log_moment_slope_with_log_volume": null, "hydrostatic_bulk_modulus_GPa": 112}, "structure": {"cell": {"a": 5.606, "b": 6.19, "c": 6.697, "alpha": 116.61, "beta": 95.93, "gamma": 109.68}, "sites": [["Sr", "2i", 0.3682, 0.7453, 0.6406], ["Pt", "1a", 0, 0, 0], ["Pt", "1b", 0, 0, 0.5], ["Pt", "1c", 0, 0.5, 0], ["Pt", "1e", 0.5, 0.5, 0], ["O", "2i", 0.037, 0.3727, 0.229], ["O", "2i", 0.138, 0.8983, 0.2226], ["O", "2i", 0.3525, 0.3144, 0.6553], ["O", "2i", 0.367, 0.1511, 0.9802]], "relaxed_in": "r²SCAN", "starting_structure": "a guess, made by putting other elements into another crystal's structure, and relaxing or resizing it with learned potentials"}, "ground_state": {"method": "r²SCAN", "program": "dft", "energy_above_hull_meV_per_atom": 0, "magnetic_order": "antiferromagnetic", "kind_of_order_is_decided_in_this_method": false}, "notes_on_the_results": {"notes": ["With 2% less and more volume (steps of 0.02 in ln V), and the shape and atoms relaxed, in the same magnetic order, the pressure changes by +2.37 and −2.13 GPa, which is a bulk modulus of 112 GPa. Each 1% of volume changes a by 0.66%, b by 0.24% and c by 0.34%, and the angles too.", "The moments are too weak for a slope, at 0.046 μB per atom. From the squeezed cell to the stretched one, the integral of the spin density's size is 0.043, 0.046 and 0.048 μB per atom.", "The remaining notes are on the crystal's structure and ground state.", "The magnetic order is undecided, since the lowest states are too close to rank with confidence.", "Spin–orbit coupling takes the ground state's density of states at the Fermi level from 0.20 to 0.26 per eV per atom.", "The moments vanish in a run with spin–orbit coupling, so the magnetic order that is given may exist only without it."]}, "run_times": {"this_property": ["r²SCAN relaxation in a fixed cell, 11 runs (28 atoms, 270 k-points, spin-polarised): from 2.0 min (1 step) to 7.0 min (4 steps) on 16 vCPUs (AMD EPYC), summing to 42 min."]}}